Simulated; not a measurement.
{"formula": "NdAg2Si2", "space_group": "I4/mmm", "property": "optical response and colour of a metal", "method": {"name": "r²SCAN", "program": "our DFT code", "known_error": "In our tests on 21 metals, its reflectance near 633 nm missed the measured one by 4 percentage points in the median, but by 19 to 28 in copper, TiN and AuAl₂, and in an earlier test by 38 in VN."}, "notes": ["The spectrum is that of independent particles, without local fields or spin–orbit coupling. The free electrons' damping isn't calculated, but taken as 0.1 eV. The transitions between bands are smeared by 0.1 eV, and their lifetimes, which would smooth peaks and dips, are left out.", "A reflectance is a flat surface's at normal incidence, and the colour is that of its mirror reflection in daylight. They and ε are means over polarisations. The film is free-standing and has that mean ε, and the sunlight is AM1.5G. The sphere is far smaller than the wavelength, and a value for a range is a mean over photon energy.", "r²SCAN puts the filled d bands of Ag too high, so any transitions from them begin too low, in a true metal by some tenths of an eV. The 4f electrons of Nd are held in the core, so every transition from or to them is missing.", "The lowest plasmon is taken as the first energy at which ε₁ rises through zero with an ε₂ under 2, or under 5 if that zero is sharp. The strongest peak of energy loss can lie far higher. Over 8 eV ε₁ often grazes zero, so the plasmon can be many eV wide, and another zero could have counted. Its energy hasn't been tested against measurement.", "The remaining notes are on the crystal's structure and ground state.", "Nd is calculated as trivalent, with its 4f electrons held in the core, so their moment and levels are left out. Its PAW file is pslibrary's, regenerated with an added f projector that was set by agreement with VASP."], "structure": {"cell": {"a": 4.233, "c": 10.663}, "sites": [["Nd", "2a", 0, 0, 0], ["Ag", "4d", 0, 0.5, 0.25], ["Si", "4e", 0, 0, 0.391]], "relaxed_in": "r²SCAN", "starting_structure": "a measured one from the Crystallography Open Database"}, "values": {"unscreened_plasma_energy_of_free_electrons_eV": 4.49, "least_unscreened_plasma_energy_over_polarisations_eV": 4.31, "polarisation_of_plasmon_and_onset": "none, as they are those of the mean ε", "lowest_plasmon_eV": 14.47, "interband_onset_eV": null, "reflectance_percent": {"450 nm": 46, "550 nm": 45, "633 nm": 47, "650 nm": 48}, "permittivity_at_633_nm": {"ε1": 1.1, "ε2": 15}, "interband_ε2": {"0.5 eV": 23, "0.75 eV": 30, "1 eV": 25, "1.25 eV": 21, "1.5 eV": 21, "2 eV": 14, "3 eV": 14, "5 eV": 9.6}, "colour_CIELAB": {"L*": 73, "a*": 3, "b*": 0, "C*": 3}, "sunlight_absorbed_by_an_opaque_piece_percent": 47, "daylight_through_a_10_nm_film_percent": 31, "width_of_hyperbolic_range_eV": 0.0, "absorption_of_a_small_sphere_in_water_um2_per_um3": {"400 to 700 nm": 16, "700 to 1350 nm": 6.6}, "mean_interband_ε2_from_800_to_2500_nm": 25}, "ground_state": {"method": "r²SCAN", "program": "our DFT code", "energy_above_hull_meV_per_atom": 0, "magnetic_order_without_4f_moments": "none"}, "notes_on_the_results": {"notes": ["The free electrons' plasma energy is 4.49 eV (4.6 across c and 4.3 along c). The mean ε₁ first rises through zero at 1.20 eV, but with an ε₂ of 22 that is too damped to count as a plasmon. The lowest zero that is sharp, or has little loss, is the plasmon at 14.47 eV.", "Up to 8 eV, the mean ε₂ of the transitions between bands has a local peak of 31 at 0.8 eV. It is already over 1 at 0.3 eV, the lowest energy that is looked at, so no onset is given. A clear window, in which it stays under 1 just above the plasmon, is looked for only where the plasmon lies under 5 eV.", "At 633 nm, by axis, ε is 2.3 + 14i across c and −1.3 + 16i along c. Depending on the polarisation, it reflects 45% across c and 52% along c, a contrast of 7 points.", "The absorption of a small sphere of it in water has no strong, clear peak between 0.5 and 5 eV, but rises to 52 μm² per μm³ by 5 eV. The sphere's plasmon needs ε₁ near −3.5 and a small ε₂.", "From 4.09 eV to 4.57 eV, ε₁ is negative for one polarisation and positive for another, and that is the widest of several such stretches. But to count as hyperbolic it has to be larger in size than ε₂ in both, and no such range is 0.05 eV wide. Within that stretch it comes nearest at 4.51 eV, where ε is −0.38 + 10i across c and 0.35 + 11i along c."]}, "run_times": {"this_property": ["Our DFT code, r²SCAN single point with independent-particle optics (5 atoms, 600 k-points, 34 empty bands): 2.4 min on 4 vCPUs (AMD EPYC)."]}}